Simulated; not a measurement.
{"step": "CuCl* → Cu* + Cl*", "covered_by": "Al*, 23 in the cell, or 15.7 a nm²", "face": "θ-CuAl₂(001)", "about": "Part of a network of reactions for the thermal atomic layer deposition of CuAl2 on itself. The slab was cut from the crystal at rev-vdW-DF2's lattice (a = 6.044, c = 4.870 Å), and is 7.1 Å thick, with its lowest 55% of atoms held and Al outermost. In rev-vdW-DF2 it had the lowest surface energy of 29 endings of 9 low-index faces that aren't polar, each in its smallest cell, at chemical potentials midway between those of the film's equilibria with its two neighbouring solids. In rev-vdW-DF2's tests of this slab with Cl, CO and an adatom, a finer k-mesh than the energies' moved an energy of adsorption by up to 0.07 eV (5.8%), a wider cell (where the site was the same) by 0.02 eV (1.8%), and more held layers by 0.10 eV (8.0%), where the percentages are of those energies' mean size. The film is taken to be this form of the crystal, though it may grow in another, or be amorphous.", "method": "Plane-wave PAW DFT in our DFT code. rev-vdW-DF2 made the structures and vibrations, from starts that learned potentials proposed, and r²SCAN+rVV10, optB88-vdW and RPBE are single points on those structures. optB88-vdW is close kin to rev-vdW-DF2, so their agreement shows little. RPBE has no dispersion, so it binds large fragments too weakly, to the slab and to each other. A star marks what is adsorbed. Energies are electronic, with no zero-point energy unless they say so. PET-MAD ran with D3 dispersion. The slab is Al64Cu24, with its lowest 48 atoms held, in a cell of 1.46 nm² by 25 Å, with a dipole correction. Its k-mesh is 3×3 for structures and 3×3 for energies, which are extrapolated from a Gaussian smearing of 0.2 eV. Each energy had a search for lower electronic states. rev-vdW-DF2's also tested for a magnet, and the other methods have spin only where it found one. In a bond or a structure the slab's atoms are marked (s) and the layer's (l), and z is from the slab's highest atom under the layer alone. Atoms count as bonded within 1.22 times the sum of their covalent radii plus 0.1 Å, and hollows of different stacking aren't told apart. Wavenumbers are with the slab held still, so by the reduced mass the stretch of a bond to one of its atoms is too low, by up to about half where that atom is much the lighter. The layer is held still too, so the stretch of a heavy atom's bond to one of its light atoms can be several times too low. The layer serves as the surface. Its atoms stay near their places in the lowest arrangement found in which all touch the slab, and none of the slab's moves by over about 1.8 Å. Each energy is taken against that layer alone. Whatever the equation names is added to the whole layer. Whether such a layer would form, or last at a process's temperature, isn't tested here. Each reactant and product is at its lowest found, in a cell of its own with the whole layer.", "the_layer_alone_in_rev-vdW-DF2": {"copies_by_their_bonds": {"Al to 4 Al and 1 Cu": 7, "Al to 1 Al": 6, "Al to 2 Al": 5, "Al to 3 Al": 3, "no bond to the slab": 2}, "contacts_of_bonding_length_between_copies": {"Al–Al": 59}}, "search": "The learned potential PET-MAD began 18 scans and 40 guesses with the bonds half made, and refined the lowest. DFT tried 2 of its lowest paths, and a lower one may exist. Moves between sites are taken to be faster than the step.", "known_errors": ["Against 15 barriers of small molecules on Ru, Rh, Ir and NiAl, derived from measurements (three are those of functionals that match molecular beams, one of them RPBE), the mean absolute error was 0.41 eV (46% of the mean size) in rev-vdW-DF2, 0.50 (55%) in r²SCAN+rVV10, 0.35 (39%) in optB88-vdW and 0.16 (18%) in RPBE. On average rev-vdW-DF2 put the 7 from the gas 0.56 eV (77%) too low, the 5 splittings on the surface 0.29 eV (31%) too low and the 3 recombinations 0.28 eV (22%) too high. In rev-vdW-DF2, 29 differences between them of over 0.2 eV (0.87 on average) were 58% off, and 86% had the right sign. So rev-vdW-DF2 missed our pass mark (0.2 eV and 25%, with differences under 50% off and 85% right in sign). RPBE met it. Trends between faces are barely tested. No measured case had a halogen, a precursor or a large ligand, or was on Mo or a silicide.", "In all 26 whole reactions that were checked against tabulated enthalpies (of metal halides, carbonyls and RuO₄), all four methods put the way from the gaseous precursor to the film too far uphill, by a mean 1.6 to 1.9 eV a molecule (47% to 57% of the mean size). Their spread doesn't show this error, and how it's shared among the steps is unknown.", "That check is of clean faces. Among spectators only two values were checked, water's binding among O on Ru and CO's barrier to burning among O on Rh (with 0.44 of a layer, against the measured 0.5), and the mean absolute error was 0.18 eV (20% of the mean size) in rev-vdW-DF2, 0.33 (37%) in r²SCAN+rVV10, 0.18 (21%) in optB88-vdW and 0.27 (30%) in RPBE. These are too few for a pass.", "A lower arrangement may exist. A fragment that is no step's reactant has seldom had such a start.", "Of 161 random states and tops on covered faces, a search twice as long from another seed found one lower by over 0.1 eV for 29 (18%), by 1.12 eV at most, and only a higher one for 25. It found one for 1 of the 2 that had none.", "In 14 random cases with no spin in the narrower cells, VASP's r²SCAN+rVV10 gave the saddles' heights over their two ends within 0.008 eV of this program's on average (1.0% of their mean size), and 0.04 eV at worst."], "outcome": "The top is a saddle that was converged on DFT's forces, with a negative curvature along its mode. DFT relaxations from its two sides gave the structures before and after it. Those could stop at 0.05 eV/Å, so either may be a shelf and no true minimum.", "top_above_the_reactants_eV": {"covered": {"rev-vdW-DF2": 0.05, "r²SCAN+rVV10": 0.01, "optB88-vdW": 0.07, "RPBE": 0.05, "range": "0.06 eV, of values near zero (0.06 eV without RPBE)"}}, "top_above_the_free_molecule_eV": {"covered": {"rev-vdW-DF2": -3.47, "r²SCAN+rVV10": -3.97, "optB88-vdW": -3.47, "RPBE": -2.73, "range": "1.24 eV, 36% of their mean size (0.50 eV without RPBE)", "signs": "agree"}}, "top_above_the_products_eV": {"covered": {"rev-vdW-DF2": 0.47, "r²SCAN+rVV10": 0.47, "optB88-vdW": 0.46, "RPBE": 0.6, "range": "0.14 eV, 28% of their mean size (0.01 eV without RPBE)"}}, "reaction_energy_eV": {"covered": {"rev-vdW-DF2": -0.43, "r²SCAN+rVV10": -0.46, "optB88-vdW": -0.39, "RPBE": -0.56, "range": "0.17 eV, 37% of their mean size (0.07 eV without RPBE)", "signs": "agree"}}, "rates": {"about": "By transition-state theory, at kT/h over the highest in free energy of the top and the two sides, with no tunnelling, diffusion or count of equivalent paths. Where two fragments meet, a constant is per site, and is to be multiplied by both coverages. The adsorbate's atoms vibrate harmonically on a rigid slab, with imaginary modes and those under 50 cm⁻¹ raised to that, which understates the entropy of what is loosely bound. They leave out the layer's own vibrations and the entropy of its arrangements.", "°C": [200, 300, 400], "forward": {"rev-vdW-DF2_zero_point_change_to_the_top_eV": 0.0, "rev-vdW-DF2_prefactor_over_the_top_at_300_°C_per_s": "2.6e+12", "log10_rate_constant_per_s": {"rev-vdW-DF2": [11.9, 12.0, 12.1], "r²SCAN+rVV10": [12.3, 12.3, 12.3], "optB88-vdW": [11.7, 11.8, 11.9], "RPBE": [11.9, 12.0, 12.1], "range": [0.6, 0.5, 0.4], "range_without_RPBE": [0.6, 0.5, 0.4]}}, "backward": {"rev-vdW-DF2_zero_point_change_to_the_top_eV": 0.0, "rev-vdW-DF2_prefactor_over_the_top_at_300_°C_per_s": "1.3e+12", "log10_rate_constant_per_s": {"rev-vdW-DF2": [7.1, 8.0, 8.6], "r²SCAN+rVV10": [7.1, 8.0, 8.6], "optB88-vdW": [7.3, 8.1, 8.7], "RPBE": [5.7, 6.8, 7.6], "range": [1.6, 1.3, 1.1], "range_without_RPBE": [0.2, 0.1, 0.1]}}, "from_the_gas": {"about": "Of an ideal gas that is trapped at every collision, and then either leaves or takes this step, on 15 sites a nm².", "collisions_per_site_and_s_at_10_Pa": [8100.0, 7400.0, 6800.0], "log10_chance_per_collision": {"rev-vdW-DF2": [0.0, 0.0, 0.0], "r²SCAN+rVV10": [0.0, 0.0, 0.0], "optB88-vdW": [0.0, 0.0, 0.0], "RPBE": [0.0, 0.0, 0.0], "range": [0.0, 0.0, 0.0], "range_without_RPBE": [0.0, 0.0, 0.0]}}}, "in_rev-vdW-DF2": {"apart": {"CuCl*": "Cu to 6 Al; Cl to 1 Al", "Cu*": "Cu to 8 Al", "Cl*": "Cl to 1 Al"}, "along_the_path": {"before": {"eV_against_the_top_on_the_structures_mesh": -0.03, "parting_Cu1–Cl2_Å": 2.46, "bonded": "Cu to 6 Al; Cl to 1 Al"}, "top": {"eV_against_the_top_on_the_structures_mesh": 0.0, "parting_Cu1–Cl2_Å": 2.92, "bonded": "Cu to 6 Al; Cl to 1 Al"}, "after": {"eV_against_the_top_on_the_structures_mesh": -0.09, "parting_Cu1–Cl2_Å": 3.78, "bonded": "Cu to 6 Al; Cl to 1 Al"}}, "at_the_top": {"bonds_to_the_slab_Å": {"Cu1–Al(l)": [2.41, 2.42, 2.51, 2.55, 2.56], "Cu1–Al(s)": [2.57], "Cl2–Al(l)": [2.21]}, "bader_charge_e": -2.24, "bader_charges_e": {"Cu1": -1.45, "Cl2": -0.79}, "work_function_eV": {"the_layer_alone": 4.32, "with_it": 4.48}, "wavenumbers_cm-1": "42i 50 114 154 174 262", "structure_Å": "Cu1 0.00 0.00 2.38; Cl2 1.91 1.25 4.21; Al(s) -0.22 -0.46 -0.14; Al(l) 1.94 1.63 2.03; Al(l) -2.51 0.15 2.80; Al(l) -0.92 2.01 1.40; Al(l) 1.74 -1.53 1.43; Al(l) -1.22 -2.07 2.10"}}, "notes": ["On the clean face's lowest proposed path DFT found no saddle, as it only falls towards the products, so there is no top to compare."], "doubts": ["Some of these results are doubtful; see the notes after them."], "notes_on_the_results": {"doubts": ["CuCl* moves distant atoms of the slab or the layer by up to 1.48 Å, so its energy may include a change of the face itself.", "In rev-vdW-DF2 2 of 5 starts of CuCl* didn't stay as they were. The lowest of those became Cu* + Cl*, 0.27 eV below the given state, which may be short-lived.", "On PET-MAD 7 of 40 starts of CuCl* broke up, so it may split as it lands. Its state is only the lowest that stayed whole.", "Cu* moves distant atoms of the slab or the layer by up to 0.45 Å, so its energy may include a change of the face itself.", "In rev-vdW-DF2 2 of 4 starts of Cu* didn't stay as they were. The lowest of those moved an atom of the surface by 2.5 Å, 0.00 eV above the given state.", "Cu* on the clean face moves distant atoms of the slab by up to 0.63 Å, so its energy may include a change of the face itself.", "Cl* moves distant atoms of the slab or the layer by up to 0.68 Å, so its energy may include a change of the face itself.", "The top moves distant atoms of the slab or the layer by up to 1.37 Å, so its energy may include a change of the face itself."]}, "run_times": ["a search for a fragment's layers with the learned potential PET-MAD (116 atoms): 3,541 s on 16 vCPUs (AMD EPYC).", "anneals by molecular dynamics, and relaxations with a learned potential, and not DFT (111 atoms): 121 s on one shared H100.", "relaxations with a learned potential, and not DFT (111 atoms): 2 s on one shared H100.", "rev-vdW-DF2 relaxation of a slab in our DFT code, 8 runs (111 atoms): 81 to 327 s each on 16 vCPUs (AMD EPYC, Intel Xeon).", "rev-vdW-DF2 single point on a slab in our DFT code, with a search for lower electronic states, 4 runs (111 to 113 atoms): 129 to 367 s each on 16 vCPUs (AMD EPYC, Intel Xeon).", "a search for a fragment's poses with the learned potential PET-MAD (113 atoms): 513 s on 16 vCPUs (AMD EPYC).", "a search for a step's saddles with the learned potential PET-MAD (113 atoms): 1,843 s on 16 vCPUs (AMD EPYC).", "rev-vdW-DF2 search for a saddle and its ends in our DFT code, with the learned potential PET-MAD choosing the steps (113 atoms): 1,819 s on 32 vCPUs (Intel Xeon).", "r²SCAN+rVV10 single point on a slab in our DFT code, with a search for lower electronic states, 2 runs (111 to 113 atoms): 148 to 342 s each on 16 vCPUs (AMD EPYC, Intel Xeon).", "optB88-vdW single point on a slab in our DFT code, with a search for lower electronic states, 2 runs (111 to 113 atoms): 70 to 95 s each on 16 vCPUs (AMD EPYC, Intel Xeon).", "RPBE single point on a slab in our DFT code, with a search for lower electronic states, 2 runs (111 to 113 atoms): 36 to 45 s each on 16 vCPUs (AMD EPYC).", "rev-vdW-DF2 force constants of an adsorbate by finite differences in our DFT code (113 atoms): 288 s on 16 vCPUs (AMD EPYC)."]}